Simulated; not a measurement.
{"formula": "RbGaCl4", "space_group": "Pnma", "property": "Seebeck coefficient against doping and temperature", "of": {"carriers": "electrons"}, "method": {"name": "Boltzmann equation at a constant relaxation time, on HSE06's bands with spin–orbit coupling, as our own script fitted them to its levels and r²SCAN's", "program": "The DFT code and BoltzTraP2 26.3.1", "known_error": "In our only tests with gaps over 1 eV in r²SCAN, on three oxides and TiCoSb, whose gaps reach 2.2 eV, it fell short of all 14 measured coefficients, typically by a third. Our checks add no k-points between the lines that a note describes, so a value can occasionally be off by several times what they show, above all where many bands cross near an edge, as in a supercell."}, "notes": ["Each mass is that of one parabolic band with as many electrons and the same conductivity or Seebeck coefficient.", "The values without an axis are for grains of all orientations side by side.", "While one sign of carrier conducts, the coefficient depends on how the relaxation time changes with energy, and not on its length. The second set of values has scattering in proportion to the density of states, which in doped crystals missed measurements by more, nearly always falling short, and sometimes had the wrong sign.", "Doping only moves the Fermi level in the static crystal's bands, which is crude at 10²¹ per cm³. Phonon drag and polarons are left out, and whether the crystal can be so doped or so heated isn't calculated.", "The remaining notes are on the crystal's structure and ground state.", "The gap of a halide in r²SCAN+rVV10 is typically 25 to 35% too narrow, by our tests."], "structure": {"cell": {"a": 10.961, "b": 6.985, "c": 9.237}, "sites": [["Rb", "4c", 0.1835, 0.25, 0.181], ["Ga", "4c", 0.0696, 0.25, 0.6892], ["Cl", "4c", 0.2321, 0.25, 0.5541], ["Cl", "4c", 0.4012, 0.25, 0.9349], ["Cl", "8d", 0.077, -0.0008, 0.8298]], "relaxed_in": "r²SCAN+rVV10", "starting_structure": "a measured one from the Crystallography Open Database"}, "values": {"net_doping_per_cm3": [1e+18, 1e+19, 1e+20, 1e+21], "seebeck_coefficient_microvolt_per_K": {"300 K": [-412, -221, -73, -30], "600 K": [-505, -309, -136, -52], "900 K": [-567, -370, -189, -70]}, "seebeck_coefficient_with_scattering_by_density_of_states_microvolt_per_K": {"300 K": [-365, -177, -40, -18], "600 K": [-449, -254, -80, -16], "900 K": [-498, -302, -117, -17]}, "seebeck_coefficient_by_axis_microvolt_per_K": {"a": {"300 K": [-408, -216, -65, 11], "600 K": [-490, -294, -113, 15], "900 K": [-535, -338, -147, 9]}, "b": {"300 K": [-414, -223, -77, -33], "600 K": [-512, -316, -145, -60], "900 K": [-579, -382, -202, -82]}, "c": {"300 K": [-412, -221, -73, -35], "600 K": [-507, -311, -139, -55], "900 K": [-572, -376, -195, -69]}}, "conductivity_over_relaxation_time_1e18_per_ohm_m_s": {"300 K": [0.052, 0.52, 4.7, 30], "600 K": [0.048, 0.48, 4.4, 29], "900 K": [0.044, 0.43, 4.0, 27]}, "conductivity_over_relaxation_time_by_axis_1e18_per_ohm_m_s": {"a": {"300 K": [0.041, 0.4, 3.5, 7.2], "600 K": [0.036, 0.35, 3.0, 7.0], "900 K": [0.029, 0.29, 2.4, 6.7]}, "b": {"300 K": [0.064, 0.64, 6.1, 48], "600 K": [0.062, 0.62, 5.9, 46], "900 K": [0.058, 0.58, 5.6, 45]}, "c": {"300 K": [0.051, 0.5, 4.7, 35], "600 K": [0.047, 0.47, 4.4, 33], "900 K": [0.044, 0.43, 4.1, 31]}}, "fermi_level_above_the_conduction_band_bottom_eV": {"300 K": [-0.06, 0.01, 0.14, 0.45], "600 K": [-0.17, -0.05, 0.12, 0.44], "900 K": [-0.32, -0.13, 0.08, 0.43]}, "conductivity_mass_in_electron_masses": {"300 K": [0.54, 0.55, 0.59, 0.95], "600 K": [0.58, 0.59, 0.64, 0.97], "900 K": [0.65, 0.65, 0.7, 1.0]}, "seebeck_mass_in_electron_masses": {"300 K": [0.53, 0.53, 0.54, 1.0], "600 K": [0.55, 0.55, 0.57, 0.88], "900 K": [0.59, 0.59, 0.62, 0.8]}, "highest_power_factor_over_relaxation_time_1e10_W_per_m_K2_s": {"300 K": 3.0, "600 K": 9.1, "900 K": 17}, "doping_at_that_power_factor_per_cm3": {"300 K": 7e+20, "600 K": 6e+20, "900 K": 4e+20}, "seebeck_coefficient_at_that_power_factor_microvolt_per_K": {"300 K": -36, "600 K": -67, "900 K": -109}, "with_a_coefficient_of_at_least_100_microvolt_per_K": {"highest_power_factor_over_relaxation_time_1e10_W_per_m_K2_s": {"300 K": 3.0, "600 K": 8.2}, "doping_at_that_power_factor_per_cm3": {"300 K": 3e+19, "600 K": 1e+20}, "seebeck_coefficient_at_that_power_factor_microvolt_per_K": {"300 K": -139, "600 K": -127}}, "gap_of_these_bands_eV": 6.05}, "ground_state": {"method": "r²SCAN+rVV10", "program": "dft", "energy_above_hull_meV_per_atom": 0, "magnetic_order": "none"}, "notes_on_the_results": {"notes": ["The bands are r²SCAN's, corrected by a fit to HSE06's own levels at 35 k-points. Near the edges the fit misses a point that is left out of it by about 4 meV, on average.", "The bands have a gap of 6.05 eV, against a gap of 5.20 eV in r²SCAN with spin–orbit coupling.", "Within 0.3 eV of their bottom, the conduction bands have minima at Γ (one valley).", "The sums count the calculated bands' states within 1.2 eV of the band edges, with BoltzTraP2's limit on the Fermi function's argument (fd._FD_XMAX) set to 60. For the second set, our script finds the mean squared velocity at each energy in bins of 0.005 meV, on up to eight randomly shifted k-meshes.", "BoltzTraP2 interpolated the bands from 191 k-points that symmetry leaves distinct, and misses further points near the edges by about 1 meV. The crystal's lattice planes lie up to 11.0 Å apart, so each k-point near a band edge was put on a line of 12 across the zone, at right angles to those planes. As a check, the sums were repeated with lines of half as many, and with a Fourier series that is smoother from one line to the next, each time with other random shifts. That changes the given tables of Seebeck coefficients and conductivities by 4% or less, with a coefficient's size taken as at least 86 μV/K and at most 500.", "The highest power factor is sought among the dopings of 10¹⁷ to 10²¹ per cm³ that give the coefficient the carriers' own sign, and leave the Fermi level within 0.5 eV of the gap. At 300 and 600 K its coefficient is under 100 μV/K in size, so the carriers' own conduction of heat would leave a poor thermoelectric."]}, "run_times": {"this_property": ["r²SCAN single point (24 atoms, 16 k-points): 22 s on 4 vCPUs (AMD EPYC).", "r²SCAN single point (24 atoms, 60 k-points): 15 s on 16 vCPUs (AMD EPYC).", "r²SCAN single point with band energies (24 atoms, 16 k-points, bands at 40 k-points): 17 s on 16 vCPUs (AMD EPYC).", "r²SCAN single point with band energies (24 atoms, 16 k-points, bands at 4 k-points): 17 s on 4 vCPUs (AMD EPYC).", "r²SCAN+SOC single point with band energies, 5 runs (24 atoms, 16 k-points): from 21 s (bands at 4 k-points) to 1.9 min (bands at 62 k-points) on 16 vCPUs (Intel Xeon), summing to 4.4 min.", "Gaussian-process model of a hybrid's correction to the bands, 3 runs: 1 s each on 4 vCPUs (AMD EPYC), summing to 3 s.", "HSE06+SOC single point with band energies, 5 runs (24 atoms, 8 k-points, bands at 6 k-points, light settings): 2.3 to 4.4 min each on 32 vCPUs (Intel Xeon), summing to 17 min.", "r²SCAN+SOC single point with band energies, 2 runs (24 atoms, 16 k-points, bands at 59 k-points): 99 s to 7.0 min each on 16 vCPUs (Intel Xeon).", "BoltzTraP2, band interpolation and Boltzmann transport, 3 runs (24 atoms, 34 bands): from 40 s (191 irreducible k-points) to 48 s (139 irreducible k-points) on 4 vCPUs (Intel Xeon), summing to 2.2 min.", "BoltzTraP2, band interpolation and search for valleys (24 atoms, 34 bands, 79 irreducible k-points): 4 s on 4 vCPUs (Intel Xeon).", "Together these used 13 vCPU-hours."]}}